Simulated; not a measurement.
{"formula": "Pd4Au3In", "space_group": "I4/mmm", "property": "relaxed structure and formation energy", "method": {"name": "r²SCAN", "program": "dft", "known_error": "On alloys and other crystals with few anions or none in our tests, it missed measured formation enthalpies by 0.05 eV per atom and volumes by 1.5% on average. Its competing phases and elements may have used any of our builds. Put on one zero, their energies agreed within 0.13 meV per atom in nine of ten, but about one magnetic run in fifty ended in another state."}, "notes": ["A learned potential took the relaxation's first steps, and DFT finished it. No distortion of lower symmetry was looked for, except any that an order of spins or orbitals brings, so the crystal may be unstable against one.", "The values with spin–orbit coupling rest on a further run, with no atom moved. All the others leave it out.", "The hull is built from a list of measured and predicted phases of these elements, in the same method. Most of those were relaxed by a learned potential and then loosely by DFT, which in a few left the potential's cell as it was.", "In our tests the cohesive energies of 22 transition metals missed by 0.4 eV per atom on average, and a compound carries its elements' errors in proportion.", "The states at the Fermi level are averaged over about 0.1 eV.", "A label such as Au1 counts that element's sites, in the structure's order.", "The formation energy is relative to fcc Pd (ferromagnetic in r²SCAN, unlike the real metal; the moments lower that metal by about 10 meV per Pd atom), fcc Au and tetragonal In.", "Our list of phases has no other structure of this formula, so none was compared."], "structure": {"cell": {"a": 4.227, "c": 14.701}, "sites": [["Pd", "8g", 0, 0.5, 0.1237], ["Au", "2a", 0, 0, 0], ["Au", "4e", 0, 0, 0.2491], ["In", "2b", 0, 0, 0.5]], "relaxed_in": "r²SCAN", "before_relaxation": {"source": "a calculated one from the Alexandria database", "space_group": "I4/mmm", "cell": {"a": 4.264, "c": 14.864}, "sites": [["Pd", "8g", 0, 0.5, 0.1239], ["Au", "2a", 0, 0, 0], ["Au", "4e", 0, 0, 0.2494], ["In", "2b", 0, 0, 0.5]]}}, "values": {"formation_energy_eV_per_atom": -0.313, "energy_above_hull_meV_per_atom": 0, "cohesive_energy_eV_per_atom": 3.95, "band_gap_eV": 0.0, "states_at_fermi_level_per_eV_per_atom": 0.17, "unenhanced_sommerfeld_coefficient_mJ_per_K2_per_mol_of_atoms": 0.41, "density_g_per_cm3": 14.31, "volume_Å3_per_atom": 16.42, "magnetic_order": "none", "formation_energy_with_spin_orbit_eV_per_atom": -0.316, "band_gap_with_spin_orbit_eV": 0.0, "states_at_fermi_level_with_spin_orbit_per_eV_per_atom": 0.18, "dimensions_of_bonding": 3, "is_polar": false, "nearest_neighbours_Å": {"Pd–Au": 2.79, "Pd–In": 2.79}, "neighbours": {"Pd": "6 Au (2 at 2.79, 2 at 2.80 and 2 at 2.82 Å), 2 In at 2.79 Å and 4 Pd at 2.99 Å [cuboctahedron]", "Au1": "8 Pd at 2.79 Å and 4 In at 2.99 Å [cuboctahedron]", "Au2": "8 Pd (4 at 2.80 and 4 at 2.82 Å) and 4 Au at 2.99 Å [cuboctahedron]", "In": "8 Pd at 2.79 Å and 4 Au at 2.99 Å [cuboctahedron]"}, "lowest_mixture_of_other_formulas": [{"formula": "Pd3Au8", "space_group": "C2/m", "share_of_atoms": 0.5, "formation_energy_eV_per_atom": -0.099, "structure_is_from": "Alexandria"}, {"formula": "Pd3In", "space_group": "I4/mmm", "share_of_atoms": 0.455, "formation_energy_eV_per_atom": -0.503, "structure_is_from": "the Materials Project"}, {"formula": "Pd2AuIn", "space_group": "P4/mmm", "share_of_atoms": 0.045, "formation_energy_eV_per_atom": -0.478, "structure_is_from": "OQMD"}], "energy_above_that_mixture_meV_per_atom": -13}, "notes_on_the_results": {"notes": ["The relaxed crystal is itself among the listed phases, one from Alexandria.", "No lower state came from starting with parallel spins.", "Its electrons could fill whole bands, but these overlap the next by at least 1.01 eV."]}, "run_times": {"relaxation_and_ground_state": ["The learned potential PET-MAD, first guess at the structure, which DFT may not use (8 atoms): 10 s on 4 vCPUs (AMD EPYC).", "r²SCAN single point, 5 runs (8 atoms): from 7 s (243 k-points, light settings) to 17 s (800 k-points) on 4 vCPUs (AMD EPYC), summing to 52 s.", "r²SCAN relaxation (8 atoms, 400 k-points, 6 steps): 20 s on 4 vCPUs (AMD EPYC).", "r²SCAN relaxation (8 atoms, 800 k-points, 5 steps): 13 s on 16 vCPUs (AMD EPYC).", "r²SCAN single point with band energies (8 atoms, 400 k-points, bands at 172 k-points): 25 s on 4 vCPUs (AMD EPYC).", "r²SCAN single point with density of states (8 atoms, 147 k-points, 1,176-point k-mesh for the density of states): 9 s on 4 vCPUs (AMD EPYC).", "r²SCAN+SOC single point with density of states (8 atoms, 147 k-points, 1,176-point k-mesh for the density of states): 18 s on 16 vCPUs (AMD EPYC).", "Together these used 16 vCPU-minutes."]}}